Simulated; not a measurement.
{"formula": "HgGa2Se4", "space_group": "I-4", "property": "relaxed structure and ground state", "method": {"name": "LAK", "program": "VASP 6.6.1", "in_general": "The crystal is relaxed with density functional theory in VASP, a plane-wave PAW code, using LAK, a meta-GGA functional, with spin. DFT starts from a learned potential's guess (PET-MAD or PET-OMat) where that lies near the starting structure, and from the starting structure too where the guess goes far. A few collinear magnetic orders are tried wherever a moment survives, and the relaxation keeps the starting symmetry unless such an order lowers it. All this is at 0 K, for perfectly ordered crystals, without zero-point energy, spin–orbit coupling, a Hubbard U or long-range dispersion forces. VASP gives the energies, forces and stresses, and our own optimiser moves the atoms and the cell, with the stress corrected for the finite cutoff."}, "values": {"volume_Å3_per_atom": 27.48, "density_g_per_cm3": 5.66, "formation_energy_eV_per_atom": -0.564, "band_gap_eV": 1.51, "least_direct_gap_eV": 1.51, "magnetic_order": "none"}, "structure": {"cell": {"a": 5.907, "c": 11.026}, "sites": [["Hg", "2a", 0, 0, 0], ["Ga", "2b", 0, 0, 0.5], ["Ga", "2c", 0, 0.5, 0.25], ["Se", "8g", 0.2269, 0.2327, 0.638]], "relaxed_in": "LAK", "starting_structure": "a calculated one from the Materials Project", "before_relaxation": {"space_group": "I-4", "cell": {"a": 5.803, "c": 10.873}, "sites": [["Hg", "2a", 0, 0, 0], ["Ga", "2b", 0, 0, 0.5], ["Ga", "2c", 0, 0.5, 0.25], ["Se", "8g", 0.225, 0.237, 0.6388]]}}, "notes_on_the_results": {"notes": ["Relaxed HgGa₂Se₄: space group I-4, 7 atoms in the primitive cell, 27.48 Å³ per atom, 5.66 g/cm³", "Neighbours: Hg has 4 Se at 2.72 Å [HgSe₄ tetrahedron]. Ga1 has 4 Se at 2.45 Å [GaSe₄ tetrahedron, angles 103 to 113°]. Ga2 has 4 Se at 2.45 Å [GaSe₄ tetrahedron, angles 105 to 120°]. Se has 2 Ga at 2.45 Å (111° apart) and 1 Hg at 2.72 Å.", "Formation energy: −0.564 eV per atom, from fcc Hg (space group Fm-3m, not its usual form), α-Ga (space group Cmce) and trigonal Se (space group P3_121).", "Magnetism: no moments survive from a start with parallel spins.", "Band gap (LAK): 1.51 eV, direct, at Γ."]}, "run_times": {"this_calculation": ["VASP, LAK single point, 2 runs (7 atoms): 77 s (5×5×5 k-mesh) and 95 s (32 k-points, spin-polarised, light settings) on 4 vCPUs (AMD EPYC).", "The learned potential PET-OMat, finite-difference Hessian to precondition DFT's relaxation (7 atoms): 12 s on 4 vCPUs (AMD EPYC).", "VASP, LAK relaxation (7 atoms, 32 k-points, 3 steps): 2.4 min on 4 vCPUs (AMD EPYC).", "VASP, LAK single point with band energies (7 atoms, 4×4×4 k-mesh, bands at 65 k-points): 4.5 min on 4 vCPUs (AMD EPYC).", "Together these used 40 vCPU-minutes."]}}